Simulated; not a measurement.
{"formula": "Sr3Cu2Ge3", "space_group": "Cmcm", "property": "plasma frequency and Fermi velocity", "method": {"name": "r²SCAN", "program": "The DFT code and BoltzTraP2 26.3.1", "known_error": "In our tests on 28 metals, its plasma frequencies missed the measured ones by 13% in the median and were mostly too high, most of all in the magnets Fe and FeSn, at 1.7 and 2.6 times the measured."}, "notes": ["BoltzTraP2 interpolated the bands from 258 irreducible k-points. The sums over the Fermi surface are at 300 K, without spin–orbit coupling. The plasma frequency is Drude's, unscreened. All electrons are taken to have one mean free path λ, which isn't calculated. Correlations that make electrons heavier are left out."], "structure": {"cell": {"a": 4.243, "b": 11.557, "c": 16.06}, "sites": [["Sr", "4c", 0, 0.0532, 0.25], ["Sr", "8f", 0, 0.3484, 0.0945], ["Cu", "8f", 0, 0.3623, 0.6195], ["Ge", "4c", 0, 0.7616, 0.25], ["Ge", "8f", 0, 0.0738, 0.0551]], "relaxed_in": "r²SCAN", "starting_structure": "a calculated one from the Alexandria database"}, "values": {"plasma_frequency_eV": 2.51, "rms_fermi_velocity_1e5_m_per_s": 3.28, "resistivity_times_mean_free_path_1e-16_ohm_m2": 28.4, "lowest_plasma_frequency_eV": 1.3, "highest_plasma_frequency_eV": 3.59, "resistivity_times_mean_free_path_along_best_axis_1e-16_ohm_m2": 16.3, "resistivity_times_mean_free_path_along_worst_axis_1e-16_ohm_m2": 78.3}, "ground_state": {"method": "r²SCAN", "program": "dft", "energy_above_hull_meV_per_atom": 38, "magnetic_order": "none"}, "notes_on_the_results": {"notes": ["The plasma frequency is 3.59 eV along a, 2.07 along b and 1.30 along c, with a root mean square of 2.51. On their own k-mesh, these sums have 0.55 states per eV and atom at the Fermi level.", "The resistivity times λ is 16.3 × 10⁻¹⁶ Ω m² along a, 31.7 along b and 78.3 along c, with a harmonic mean of 28.4."]}, "run_times": {"this_property": ["r²SCAN single point with band energies, 5 runs (16 atoms, 120 k-points): from 13 s (bands at 50 k-points) to 2.0 min (bands at 320 k-points) on 16 vCPUs, summing to 4.2 min.", "BoltzTraP2, band interpolation and Boltzmann transport, 3 runs (16 atoms): from 3 s (10 bands, 50 irreducible k-points) to 3 s (10 bands, 258 irreducible k-points) on 4 vCPUs (AMD EPYC), summing to 9 s.", "Together these used 67 vCPU-minutes."]}}